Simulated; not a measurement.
{"film": "amorphous In–Zn oxide (In:Zn = 5:1)", "defect": "an oxygen vacancy", "method": "Plane-wave PAW DFT in VASP 6.6.1, with the potentials In_d, Ga_d_GW, Zn, O and H, at 450 eV, in a periodic amorphous cell of about 72 metal atoms, made self-consistent at the one k-point (¼, ¼, ¼). Each run begins with a rough one in PBEsol, which in a charged cell gives a BRMIX warning, as it starts from neutral atoms. Every run is a single point at a structure that r²SCAN relaxed in our DFT code, in a cell that a learned potential had quenched. A defect's structure is a minimum from a search about one site. It needn't be the lowest there, nor its charge the stable one. The cell has one defect for about 100 O, and a uniform background cancels any charge. Its O are matched to the perfect film's by the least movement, which also names any vacant site, and a distance from the defect is from the nearest of that site and its H. r²SCAN and LAK are meta-GGAs, and HSE06 is a screened hybrid. A quadrupole coupling, as NMR sees it, is C_Q = eQV_zz/h, where V_zz is the largest principal value in size of the electric field gradient at the nucleus, with the atoms at rest and no spin. η is that tensor's asymmetry, from 0 to 1, and near 1 the sign of C_Q means little. Q is 2.85783 for ²H, −25.58 for ¹⁷O, 772 for ¹¹⁵In, 107 for ⁷¹Ga and 122 for ⁶⁷Zn, in mb (Pyykkö, Mol. Phys. 116, 1328, 2018), the last good to 8%. The cores are frozen, so their polarisation is left out. The atoms described are any H, any hydroxyl's O, the nearest metal to any H on metal and, where electrons are trapped, the nearby metal or pair of metals whose spheres gain most s electrons in r²SCAN. Beside an H, those must also match the metals that hold the electrons in our DFT code. If that leaves no O or no metal, the most changed one is added, which is that within 4 Å whose 1s level the defect moves most, up or down. In, Ga and Zn count as bonded to O within 2.65, 2.35 and 2.5 Å, and to H within 2.45, 2.2 and 2.25, and H to O within 1.3.", "film's_making": "The film is modelled by 7 cubic, periodic and stoichiometric cells of 174 atoms, with no surface and no hydrogen of their own. A learned potential cooled each from a melt, at 30 K/ps from 1,900 to 700 K, at no pressure. Most compositions were cooled more slowly, but those like this one then tend to crystallise. 1 more of this film's cells was dropped for beginning to crystallise. r²SCAN relaxed the cells to zero pressure, though a cube keeps a shear stress of about 1 GPa, and aged them: it put a vacancy (neutral, and +2) or a proton at each O, or a hydride beside each metal atom, relaxed, undid that and relaxed again, and kept any form that was over 0.04 eV lower with no O–O or metal–metal bond. A wider search can still find lower ones. A sputtered or ALD film isn't made so, and its structure may differ.", "known_errors": "Against PySCF's r²SCAN with all electrons in 11 small molecules, the gradients at In, Ga and Zn were on average 10 to 12% too small with the usual potentials, and 2 to 4% with semicore ones, which free the next s and p shells. With either they were about 4% too small at O, and 3% too large at H. In four cells of amorphous InGaZnO₄, semicore potentials raised In's by 10%, Ga's by 9% and Zn's by 4%. No value here is corrected for that. In five defects' cells with the usual potentials, a cutoff of 600 eV or four k-points moved an element's in r²SCAN by under 1% on average. No larger cell was tried, and no second code has repeated a film.", "lab_check": "Against seven measured couplings of Zn, Ga and O in crystalline oxides and hydroxides, r²SCAN's median miss was 20%, which misses our bar of 15%, LAK's 20% and HSE06's 18%. r²SCAN's were 20 to 26% too small at three Ga, 43% at the one Zn, and up to 17% too large at three O. With semicore potentials, which we tried afterwards, its median miss was 18%. We found none at In or H, or in a film.", "series": "Quadrupole couplings: oxygen vacancies in amorphous In–Zn oxide (In:Zn = 5:1)", "cell": {"name": "cell 4, site 123", "atoms_with_no_defect": "In60 Zn12 O102", "side_Å": 13.25, "film's_density_g/cm³": 6.63}, "charge": "+2", "metals_about_the_vacant_site_in_the_perfect_film": "In3Zn", "atoms_within_4_Å_of_the_defect_or_described_below,_by_their_numbers_in_this_cell,_xyz_in_Å": "the vacant site: 0.00 0.00 0.00; Zn 61: 0.26 1.07 0.74; O 137: 0.52 -1.01 -1.08; O 97: -1.33 0.10 1.09; In 37: -1.50 -1.46 -0.84; O 162: 2.19 0.52 0.52; In 16: 1.66 -1.65 0.60; In 19: -0.26 2.13 -1.88; O 75: 0.69 2.87 -0.13; O 104: 0.92 -1.10 2.67; Zn 62: -2.91 1.17 0.54; O 74: 0.72 1.93 2.51; O 171: 1.58 1.26 -2.60; O 119: -2.22 2.38 -0.96; In 22: -1.14 -0.44 3.16; O 99: -1.23 0.67 -3.09; O 169: -3.26 -0.36 -0.95; In 53: 1.17 -0.82 -3.14; O 98: -1.83 -2.98 0.46; In 55: 3.35 0.36 -1.29; In 10: 2.48 2.66 1.19; O 138: 3.36 -1.81 -0.82; O 140: -1.67 -2.24 -2.82", "about_this_form": ["The film doesn't go back once this defect is undone, so its changes include a lasting rearrangement."], "nuclei": [{"nucleus": "¹⁷O of atom 119", "is": "the most changed O within 4 Å", "neighbours_(and_how_many_O_each_metal_has)": "Zn at 2.05 Å (5 O), In at 2.14 Å (5 O), In at 2.17 Å (6 O), In at 2.17 Å (5 O)", "from_the_defect_Å": 3.39, "in_the_perfect_film": "In at 2.11 Å (6 O), Zn at 2.14 Å (5 O), In at 2.15 Å (5 O), In at 2.20 Å (6 O)", "moved_from_there_Å": 0.34, "in_the_perfect_film_in_r²SCAN": {"C_Q_MHz": 2.2, "η": 0.29}, "C_Q_MHz": {"r²SCAN": 2.62, "LAK": 2.39, "HSE06": 2.81}, "η": {"r²SCAN": 0.65, "LAK": 0.67, "HSE06": 0.63}}, {"nucleus": "⁶⁷Zn of atom 61", "is": "the most changed metal within 4 Å", "neighbours": "O at 1.89, 2.02, 2.03 and 2.05 Å; nearest metal In at 2.77 Å", "from_the_defect_Å": 1.33, "in_the_perfect_film": "O at 1.91, 1.93, 1.93 and 2.04 Å; nearest metal In at 2.76 Å", "moved_from_there_Å": 0.76, "in_the_perfect_film_in_r²SCAN": {"C_Q_MHz": 29.0, "η": 0.12}, "C_Q_MHz": {"r²SCAN": -24.1, "LAK": -24.5, "HSE06": -25.4}, "η": {"r²SCAN": 0.34, "LAK": 0.33, "HSE06": 0.3}}], "other_atoms_within_4_Å": {"columns": "the atom (and its neighbours), its distance from the defect in Å, C_Q in MHz in the perfect film in r²SCAN, the same here in r²SCAN, LAK and HSE06, and η here in r²SCAN", "rows": ["O 137 (In3, was In4) 1.57 2.07 4.97 4.63 5.27 0.54", "O 97 (In2Zn2) 1.72 2.25 2.43 2.32 2.51 0.89", "In 37 (5 O, was 6 O) 2.26 103 193 193 203 0.29", "O 162 (In3Zn, was In5) 2.31 3.72 3.55 3.34 3.78 0.40", "In 16 (5 O) 2.42 -351 -327 -323 -348 0.73", "In 19 (5 O, was 6 O) 2.86 204 196 195 210 0.41", "O 75 (In3Zn) 2.96 2.15 4.61 4.32 4.89 0.86", "O 104 (In3Zn) 3.03 0.91 -1.49 -1.41 -1.54 0.42", "Zn 62 (5 O) 3.18 -13.0 13.2 13.5 13.3 0.64", "O 74 (In3Zn, was In2Zn) 3.25 1.80 -3.43 -3.23 -3.66 0.42", "O 171 (In4) 3.29 3.41 -1.82 -1.69 -1.97 0.48", "In 22 (5 O) 3.39 -212 155 153 164 0.60", "O 99 (In3, was In4) 3.39 2.19 3.08 2.88 3.33 0.85", "O 169 (In2Zn2) 3.42 2.33 2.49 2.30 2.64 0.29", "In 53 (5 O) 3.45 306 -164 -161 -172 0.12", "O 98 (In2Zn) 3.52 -3.96 -4.29 -3.89 -4.69 0.74", "In 55 (6 O, was 5 O) 3.61 -235 -205 -203 -216 0.83", "In 10 (6 O) 3.83 -235 166 164 176 0.68", "O 138 (In4, was In3) 3.90 4.93 2.31 2.19 2.44 0.96", "O 140 (In3) 3.97 3.41 4.94 4.61 5.18 0.46"]}, "run_times": ["r²SCAN ground state, with core levels and field gradients, in VASP, 2 runs (173 to 174 atoms): 573 to 752 s each on 16 vCPUs (AMD EPYC, Intel Xeon).", "LAK ground state, with core levels and field gradients, in VASP (173 atoms): 859 s on 16 vCPUs (AMD EPYC).", "HSE06 ground state, with core levels and field gradients, in VASP (173 atoms): 3,040 s on 16 vCPUs (Intel Xeon)."]}